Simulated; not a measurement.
{"formula": "Li2W2O7", "space_group": "P-1", "property": "point defect", "of": {"defect": "Fe on Li's site", "site": ["Li", "2i", 0.1409, 0.5024, 0.7666]}, "method": {"name": "HSE06 supercell at one k-point, with the atoms held where r²SCAN left them after a search in PBEsol, and corrected for its size", "program": "VASP 6.6.1, with our DFT code for the band gap and the permittivities, and pydefect 0.10.1 for the correction", "known_error": "Twelve levels of V to Ni in five semiconductors, none an oxide or halide, lay 0.2 eV too near the valence band on average and up to 0.75."}, "notes": ["The remaining notes are on the crystal's structure and ground state.", "In a wide-gap oxide of Ti, V, Nb, Ta, Mo or W, the gap in r²SCAN is typically 0 to 15% below the measured edge of absorption, by our tests."], "caution": "Some of these results are doubtful; see the notes after them.", "values": {"stable_charges": null, "transition_levels": null}, "structure": {"cell": {"a": 5.06, "b": 7.049, "c": 8.33, "alpha": 69.66, "beta": 77.44, "gamma": 84.82}, "sites": [["Li", "2i", 0.3093, 0.2394, 0.4046], ["Li", "2i", 0.1409, 0.5024, 0.7666], ["W", "2i", 0.1873, 0.9507, 0.8354], ["W", "2i", 0.3017, 0.7466, 0.3221], ["O", "2i", 0.0497, 0.1063, 0.6323], ["O", "2i", 0.0799, 0.7118, 0.8679], ["O", "2i", 0.1801, 0.9144, 0.0749], ["O", "2i", 0.1789, 0.5217, 0.3201], ["O", "2i", 0.3553, 0.6868, 0.5362], ["O", "2i", 0.3529, 0.2522, 0.7999], ["O", "2i", 0.4607, 0.0623, 0.266]], "relaxed_in": "r²SCAN", "starting_structure": "a calculated one from the Materials Project"}, "ground_state": {"method": "r²SCAN", "program": "our DFT code", "energy_above_hull_meV_per_atom": 0, "magnetic_order": "none"}, "notes_on_the_results": {"notes": ["Charges from +3 to −1 were calculated, in a supercell of 88 atoms whose images lie 9.6 Å apart. There, at one mean-value k-point, away from Γ, VASP relaxed 31 defect structures with PBEsol, and then, with r²SCAN, the best at each charge that the defect held. A relaxation stops, often at its first step in the second functional, once it is predicted to gain under 4 meV more in the first or 8 meV in the second, and that gain is counted. One that runs out of steps may have up to 50 meV left. The size correction (after Kumagai and Oba) uses a static permittivity of 5.9 to 11.6 by axis. Of two sites it is on the one that is lowest at a charge of +1, by 0.30 eV in PBEsol. Its other charges were started only there, and on another site its levels may differ.", "VASP then ran HSE06 on five of the defect's structures and on the perfect cell, with the atoms held. Those are the states that were stable in r²SCAN or might become so, with any other spin that lay lowest in PBEsol but that neither of the two could hold, and the hybrid hasn't tested any other charge. The valence-band top is the perfect cell's highest level, moved by r²SCAN's step from its k-point to the true top, and the gap of 5.1 eV is HSE06's by our DFT code. These values leave out spin–orbit coupling, which narrows the ground state's gap by 0.03 eV.", "Its levels in HSE06 aren't settled, since not every run finished soundly.", "Counting from the valence-band top, the study from r²SCAN's energies, in the same gap, has (+3/+2) at 0.35 eV; (+2/+1) at 2.55 eV; (+1/0) at 4.22 eV; (0/−1) at 4.88 eV. Not all of that study's levels are settled.", "These further numbers aren't settled. By HSE06's own states, at +3, +2, +1 and −1, (+2/+1) lies 2.27 eV above the valence-band top, and (+1/−1) lies 0.74 eV below the conduction-band bottom.", "The remaining notes are on the crystal's structure and ground state.", "The crystal's relaxation moved far from the starting structure."]}, "run_times": {"this_property": ["Our DFT code, r²SCAN single point (22 atoms, 45 k-points): 18 s on 4 vCPUs (AMD EPYC).", "Our DFT code, HSE06 single point with band energies (22 atoms, 24 k-points, bands at 4 k-points): 87 s on 16 vCPUs (AMD EPYC).", "Our DFT code, r²SCAN single point with band energies (22 atoms, 72 k-points, bands at 4 k-points): 10 s on 16 vCPUs (AMD EPYC).", "Our DFT code, r²SCAN DFPT Γ-point phonons, permittivity and Born charges with their ground state (22 atoms, 45 k-points, further k-points of its own for the field's response): 45 s on 16 vCPUs (AMD EPYC).", "pydefect, finite-size charge corrections, 33 runs: 2 to 4 s each on 4 vCPUs (AMD EPYC), summing to 85 s.", "Its runs, timed or not, include those on the perfect crystal, and the semilocal search for the defect's structures."]}}